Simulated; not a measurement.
{"formula": "Be2B", "space_group": "Fm-3m", "property": "the elastic constants, and the bulk, shear and Young's moduli", "method": {"name": "small strains, starting from the crystal as relaxed in revPBE", "program": "our DFT code", "run_in": "revPBE", "as_run": ["Our DFT code strained the relaxed crystal, in revPBE."], "in_general": "The cell is strained slightly along each independent direction, its atoms are relaxed, and the elastic constants are read from the stresses, in the ground state's own method and magnetic order. The moduli are Hill's means for a dense polycrystal at 0 K. They say how a perfect crystal gives at first, and nothing of when it yields or breaks. Our DFT code, VASP or ABINIT gives the forces and stresses, and our own scripts fit the constants to them. Outside our DFT code they also relax the atoms, and they correct VASP's stress for its cutoff."}, "notes": ["Our DFT code strained the relaxed crystal, in revPBE."], "structure": {"cell": {"a": 4.597}, "sites": [["Be", "8c", 0.25, 0.25, 0.25], ["B", "4a", 0, 0, 0]], "relaxed_in": "revPBE", "starting_structure": "a measured one from the Crystallography Open Database"}, "values": {"bulk_modulus_in_GPa": 142, "shear_modulus_in_GPa": 111, "Young's_modulus_in_GPa": 264}, "notes_on_the_results": {"notes": ["Elastic constants in GPa (atoms relaxed under strains of about 2%): C₁₁ = 256, C₁₂ = 85.2, C₄₄ = 132.", "A polycrystal, by Hill's mean: bulk modulus 142 GPa, shear modulus 111 GPa, Young's modulus 264 GPa, Poisson's ratio 0.19."]}, "run_times": {"this_calculation": ["Our DFT code, revPBE relaxation in a fixed cell for the elastic constants, 2 runs (3 atoms, 23×23×23 k-mesh, 3 steps): 16 to 18 s each on 16 vCPUs."]}}